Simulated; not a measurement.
{"material": "Au(111) on HfO₂(001) (baddeleyite structure)", "family": "metal films on oxides and halides", "design": {"metal": "Au(111)", "substrate": "HfO2(001)"}, "interface": "Au(111) on HfO₂(001) (baddeleyite structure)", "metal_structure": "fcc", "model": "A clean film on a clean face, at 0 K. It is strained to a common cell with at least six of its atoms to a layer, and never to a smaller one or a multiple of that, even where the two lattices match, so it usually meets the face at many different sites. The work of adhesion is the work to part them, or twice the metal's surface energy if that is less. The contact angle follows from it by the Young–Dupré equation.", "method": "r²SCAN+rVV10 with PAW at 450 eV, in the DFT code. The learned potential PET-MAD searched for the face's reconstruction and the film's placing, and DFT relaxed the lowest that it found, with the ceramic's lower half held and the film's outer layers rigid. There is no dipole correction. Each material's crystal and surface energy, and an insulator's band edges, were calculated once beforehand, and aren't among this design's timed runs.", "check_against_measurements": {"summary": "The work of adhesion was compared with published wetting, mostly read at second hand (Harding 1970, Ogino 1973, Li 1992, Gladkikh 2015, and others). Nearly all is of liquid drops, whose works were divided by 0.78, the median ratio of the liquids' measured tensions to the calculated surface energies. On 46 pairs, changes were 0.73 J/m² off, against 0.84 for predicting none, but changes of substrate alone were no better than predicting none, and Fe, Co and Ni on silica came out about 1 J/m² too low. So the least change is supported only for a change of metal. A single contact angle, fitted to all pairs, does better, at 0.60. Pairs that reacted in the laboratory were left out, though some are allowed here, such as Ti on MgO. The angle was not scored, and the height and the barrier are unchecked. Three pairs that were found later, on Y₂O₃ and BaTiO₃, were missed by 0.4 to 0.6 J/m², and leave those figures nearly as they are. Only 16 of the listed crystals were compared, so the rest are unchecked, as are films of Sb, Bi and compounds.", "properties": {"work of adhesion": {"bar": "missed, with an error in a change of 0.73 J/m² where at most 0.45 was allowed, and 73% of signs right where 80% were needed", "least_change_taken_as_resolved": "0.8 J/m²"}}, "failed": {"a work of adhesion's change between two substrates": "an error in a change of 0.68 J/m², against a bar of 0.45 and 0.60 for predicting no change"}}, "known_limit": "The work to part is the strained film's, while the metal's surface energy is the unstrained one. The contact angle, the cap on the work of adhesion and any interface energy therefore mix the two, and may be biased where the strain changes the film's area by over 5%, as it does in this cell. The size of that bias wasn't calculated.", "work_of_adhesion_J_per_m2": 0.83, "work_to_part_J_per_m2": 0.83, "work_to_part_before_sides_relax_J_per_m2": 0.98, "work_to_part_by_PET_MAD_J_per_m2": 0.39, "given_back_as_sides_relax_J_per_m2": {"film": 0.03, "ceramic": 0.12}, "contact_angle_degrees": 109, "metal_surface_energy_J_per_m2": 1.22, "ceramic_surface_energy_mean_of_both_faces_J_per_m2": 2.01, "first_layer_above_highest_ceramic_atom_angstrom": 2.07, "first_layer_to_nearest_ceramic_atom": {"Au–O": {"least_angstrom": 2.23, "mean_angstrom": 2.71, "film_atoms": 10, "film_atoms_near_the_least": 5, "near_means_within_angstrom": 0.35}, "Au–Hf": {"least_angstrom": 2.98, "mean_angstrom": 3.39, "film_atoms": 10, "film_atoms_near_the_least": 4, "near_means_within_angstrom": 0.35}}, "in_the_top_angstrom_of_a_cell_of_the_bare_face": "2 O and 1 Hf", "area_angstrom2": 79.2, "film_principal_strains": [0.0538, 0.0323], "angle_as_laid_between_film_shortest_in_plane_bond_and_face_shortest_repeat_degrees": 0.0, "k_mesh": [5, 2, 1], "electron_barrier_with_HSE06_edges_eV": 2.2, "ceramic_HSE06_gap_on_its_mesh_eV": 5.71, "barrier_range_over_the_middle_atoms_eV": 0.51, "barrier_definition": "The bulk's HSE06 conduction edge, lined up on the electrostatic potential at the slab's middle atoms, less the slab's r²SCAN+rVV10 Fermi level. The range is the span of those atoms' line-ups. That span is between single sites of a thin, relaxed slab, and isn't the mean's error. In 173 test designs the innermost atoms alone moved the mean by at most about 0.25 eV.", "bulk_HSE06_and_r2SCAN_edges_seconds_on_16_CPUs": 60, "crystals": ["HfO₂ is indexed in P21/c, with a = 5.092 Å, b = 5.184 Å, c = 5.259 Å, β = 99.3°, as DFT relaxed it."], "structure_relaxed_by_PET_MAD": {"cell_angstrom": [[0.0, 5.184, 0.0], [-15.277, 0.0, 0.0], [0.0, 0.0, 30.071]], "elements": ["O", "O", "O", "O", "O", "O", "Hf", "Hf", "Hf", "Hf", "Hf", "Hf", "O", "O", "O", "O", "O", "O", "O", "O", "O", "O", "O", "O", "Hf", "Hf", "Hf", "Hf", "Hf", "Hf", "O", "O", "O", "O", "O", "O", "O", "O", "O", "O", "O", "O", "Hf", "Hf", "Hf", "Hf", "Hf", "Hf", "O", "O", "O", "O", "O", "O", "O", "O", "O", "O", "O", "O", "Hf", "Hf", "Hf", "Hf", "Hf", "Hf", "O", "O", "O", "O", "O", "O", "Au", "Au", "Au", "Au", "Au", "Au", "Au", "Au", "Au", "Au", "Au", "Au", "Au", "Au", "Au", "Au", "Au", "Au", "Au", "Au", "Au", "Au", "Au", "Au", "Au", "Au", "Au", "Au", "Au", "Au", "Au", "Au", "Au", "Au", "Au", "Au", "Au", "Au", "Au", "Au"], "positions_angstrom": [[-8.697, 1.514, 5.5], [-3.605, 1.514, 5.5], [-13.789, 1.514, 5.5], [-6.39, 4.166, 5.854], [-1.298, 4.166, 5.854], [-11.482, 4.166, 5.854], [-9.917, 0.239, 6.414], [-4.824, 0.239, 6.414], [-15.009, 0.239, 6.414], [-7.562, 2.762, 6.657], [-2.47, 2.762, 6.657], [-12.654, 2.762, 6.657], [-6.056, 1.546, 7.155], [-0.964, 1.546, 7.155], [-11.149, 1.546, 7.155], [-9.146, 3.871, 7.583], [-4.054, 3.871, 7.583], [-14.238, 3.871, 7.583], [-8.776, 1.202, 8.057], [-3.684, 1.202, 8.057], [-13.869, 1.202, 8.057], [-6.828, 3.508, 8.587], [-1.736, 3.508, 8.587], [-11.92, 3.508, 8.587], [-5.155, 2.372, 8.974], [-0.063, 2.372, 8.974], [-10.248, 2.372, 8.974], [-8.012, 4.947, 9.362], [-2.92, 4.947, 9.362], [-13.104, 4.947, 9.362], [-6.357, 0.927, 9.732], [-1.264, 0.927, 9.732], [-11.449, 0.927, 9.732], [-9.597, 3.844, 10.377], [-4.505, 3.844, 10.377], [-14.69, 3.844, 10.377], [-9.13, 1.322, 10.723], [-4.036, 1.325, 10.708], [-14.215, 1.319, 10.698], [-7.249, 4.245, 11.243], [-2.157, 4.252, 11.236], [-12.328, 4.227, 11.222], [-5.599, 0.221, 11.621], [-0.511, 0.229, 11.612], [-10.691, 0.207, 11.623], [-8.46, 2.829, 12.018], [-3.37, 2.83, 12.008], [-13.548, 2.819, 11.997], [-6.774, 1.676, 12.415], [-1.68, 1.688, 12.396], [-11.88, 1.644, 12.426], [-9.952, 3.945, 12.951], [-4.856, 3.965, 12.945], [-15.031, 3.968, 12.939], [-9.54, 1.285, 13.5], [-4.43, 1.305, 13.459], [-14.63, 1.307, 13.432], [-7.598, 3.633, 13.883], [-2.476, 3.651, 13.849], [-12.654, 3.653, 13.823], [-6.039, 2.422, 14.278], [-0.937, 2.432, 14.27], [-11.145, 2.412, 14.293], [-8.771, 4.979, 14.687], [-3.644, 5.001, 14.641], [-13.861, 4.973, 14.596], [-7.116, 0.977, 15.135], [-2.01, 0.985, 15.094], [-12.316, 1.024, 15.172], [-4.938, 3.669, 15.471], [-15.077, 3.648, 15.496], [-10.134, 3.699, 15.498], [-15.78, 6.181, 17.704], [-14.207, 3.526, 17.67], [-18.836, 6.064, 17.612], [-17.326, 3.566, 17.729], [-21.889, 6.124, 17.644], [-20.339, 3.463, 17.701], [-24.823, 6.15, 17.601], [-23.369, 3.591, 17.701], [-27.99, 6.098, 17.605], [-26.416, 3.519, 17.661], [-15.744, 2.725, 19.962], [-14.191, 5.318, 19.91], [-18.831, 2.683, 19.952], [-17.297, 5.318, 19.961], [-21.854, 2.691, 19.937], [-20.357, 5.292, 19.915], [-24.928, 2.7, 19.953], [-23.402, 5.309, 19.961], [-27.955, 2.73, 19.873], [-26.44, 5.325, 19.904], [-15.755, 4.463, 22.204], [-14.228, 1.871, 22.204], [-18.811, 4.463, 22.204], [-17.283, 1.871, 22.204], [-21.866, 4.463, 22.204], [-20.338, 1.871, 22.204], [-24.921, 4.463, 22.204], [-23.394, 1.871, 22.204], [-27.977, 4.463, 22.204], [-26.449, 1.871, 22.204], [-15.755, 6.191, 24.571], [-14.228, 3.599, 24.571], [-18.811, 6.191, 24.571], [-17.283, 3.599, 24.571], [-21.866, 6.191, 24.571], [-20.338, 3.599, 24.571], [-24.921, 6.191, 24.571], [-23.394, 3.599, 24.571], [-27.977, 6.191, 24.571], [-26.449, 3.599, 24.571]]}, "structure_relaxed_by_DFT": {"cell_angstrom": [[0.0, 5.184, 0.0], [-15.277, 0.0, 0.0], [0.0, 0.0, 30.071]], "elements": ["O", "O", "O", "O", "O", "O", "Hf", "Hf", "Hf", "Hf", "Hf", "Hf", "O", "O", "O", "O", "O", "O", "O", "O", "O", "O", "O", "O", "Hf", "Hf", "Hf", "Hf", "Hf", "Hf", "O", "O", "O", "O", "O", "O", "O", "O", "O", "O", "O", "O", "Hf", "Hf", "Hf", "Hf", "Hf", "Hf", "O", "O", "O", "O", "O", "O", "O", "O", "O", "O", "O", "O", "Hf", "Hf", "Hf", "Hf", "Hf", "Hf", "O", "O", "O", "O", "O", "O", "Au", "Au", "Au", "Au", "Au", "Au", "Au", "Au", "Au", "Au", "Au", "Au", "Au", "Au", "Au", "Au", "Au", "Au", "Au", "Au", "Au", "Au", "Au", "Au", "Au", "Au", "Au", "Au", "Au", "Au", "Au", "Au", "Au", "Au", "Au", "Au", "Au", "Au", "Au", "Au"], "positions_angstrom": [[-8.697, 1.514, 5.5], [-3.605, 1.514, 5.5], [-13.789, 1.514, 5.5], [-6.39, 4.166, 5.854], [-1.298, 4.166, 5.854], [-11.482, 4.166, 5.854], [-9.917, 0.239, 6.414], [-4.824, 0.239, 6.414], [-15.009, 0.239, 6.414], [-7.562, 2.762, 6.657], [-2.47, 2.762, 6.657], [-12.654, 2.762, 6.657], [-6.056, 1.546, 7.155], [-0.964, 1.546, 7.155], [-11.149, 1.546, 7.155], [-9.146, 3.871, 7.583], [-4.054, 3.871, 7.583], [-14.238, 3.871, 7.583], [-8.776, 1.202, 8.057], [-3.684, 1.202, 8.057], [-13.869, 1.202, 8.057], [-6.828, 3.508, 8.587], [-1.736, 3.508, 8.587], [-11.92, 3.508, 8.587], [-5.155, 2.372, 8.974], [-0.063, 2.372, 8.974], [-10.248, 2.372, 8.974], [-8.012, 4.947, 9.362], [-2.92, 4.947, 9.362], [-13.104, 4.947, 9.362], [-6.357, 0.927, 9.732], [-1.264, 0.927, 9.732], [-11.449, 0.927, 9.732], [-9.597, 3.844, 10.377], [-4.505, 3.844, 10.377], [-14.69, 3.844, 10.377], [-9.129, 1.329, 10.703], [-4.035, 1.33, 10.684], [-14.212, 1.327, 10.676], [-7.264, 4.273, 11.249], [-2.169, 4.279, 11.24], [-12.341, 4.253, 11.226], [-5.597, 0.233, 11.626], [-0.508, 0.242, 11.616], [-10.687, 0.218, 11.631], [-8.466, 2.837, 12.034], [-3.374, 2.836, 12.017], [-13.55, 2.826, 12.01], [-6.752, 1.72, 12.358], [-1.655, 1.733, 12.334], [-11.861, 1.683, 12.38], [-9.969, 3.957, 12.938], [-4.871, 3.976, 12.925], [-15.042, 3.986, 12.93], [-9.53, 1.291, 13.469], [-4.41, 1.309, 13.424], [-14.611, 1.315, 13.39], [-7.633, 3.605, 13.898], [-2.508, 3.622, 13.856], [-12.683, 3.645, 13.837], [-6.038, 2.431, 14.252], [-0.938, 2.434, 14.245], [-11.145, 2.416, 14.28], [-8.778, 4.995, 14.715], [-3.65, 5.005, 14.658], [-13.889, 4.974, 14.61], [-7.072, 0.937, 15.047], [-1.944, 0.928, 15.001], [-12.3, 1.0, 15.1], [-4.944, 3.644, 15.424], [-15.099, 3.614, 15.461], [-10.166, 3.692, 15.471], [-15.815, 6.158, 17.569], [-14.178, 3.435, 17.59], [-18.88, 6.033, 17.458], [-17.371, 3.581, 17.59], [-21.862, 6.088, 17.534], [-20.343, 3.42, 17.642], [-24.767, 6.166, 17.422], [-23.336, 3.615, 17.548], [-28.138, 5.995, 17.485], [-26.471, 3.46, 17.565], [-15.784, 2.715, 19.808], [-14.22, 5.294, 19.792], [-18.813, 2.649, 19.827], [-17.297, 5.304, 19.819], [-21.883, 2.674, 19.81], [-20.362, 5.282, 19.798], [-24.916, 2.682, 19.791], [-23.418, 5.286, 19.822], [-27.93, 2.697, 19.774], [-26.418, 5.332, 19.728], [-15.755, 4.457, 22.034], [-14.227, 1.865, 22.034], [-18.81, 4.457, 22.034], [-17.282, 1.865, 22.034], [-21.865, 4.457, 22.034], [-20.338, 1.865, 22.034], [-24.921, 4.457, 22.034], [-23.393, 1.865, 22.034], [-27.976, 4.457, 22.034], [-26.448, 1.865, 22.034], [-15.755, 6.185, 24.401], [-14.227, 3.593, 24.401], [-18.81, 6.185, 24.401], [-17.282, 3.593, 24.401], [-21.865, 6.185, 24.401], [-20.338, 3.593, 24.401], [-24.921, 6.185, 24.401], [-23.393, 3.593, 24.401], [-27.976, 6.185, 24.401], [-26.448, 3.593, 24.401]]}, "run_times": ["search of a film's placings with PET-MAD (112 atoms): 79 s on 16 vCPUs (AMD EPYC).", "r²SCAN+rVV10 relaxation of a slab, 5 runs (40 to 112 atoms): 76 to 461 s each on 16 vCPUs (AMD EPYC, Intel Xeon).", "r²SCAN+rVV10 levels of a slab (112 atoms): 113 s on 16 vCPUs (AMD EPYC)."]}